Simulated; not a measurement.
{"formula": "HgCdTe2", "space_group": "P3m1", "property": "lattice thermal conductivity", "of": {"temperature_K": 300}, "method": {"name": "the phonons' Boltzmann equation with three-phonon, four-phonon and isotope scattering, and wave-like tunnelling between branches, on forces from r²SCAN+rVV10", "program": "The DFT code, phono3py 4.13 and FourPhonon 1.3, with our own scripts for the force constants", "known_error": "In our test of r²SCAN near 300 K on 7 crystals with such strongly damped phonons, it was typically a factor of 1.4 from the measured value, and mostly too low."}, "notes": ["Hg and Cd are ordered here on sites with like surroundings, over which a real sample may mix them at random. The conductivity is the ordered model's. Scattering by disorder is left out, so the disordered alloy's may be several times lower, above all where it mixes unlike masses.", "The conductivity is a mean over directions, for the perfect lattice as it is at 0 K, whether or not that survives to this temperature.", "The force constants were fitted to the forces in 150 randomly displaced supercells, without the long-range forces of Born charges, for which the crystal's gap in r²SCAN+rVV10 is too narrow.", "The strongest bonds set the cubic forces' share, which says little of a loosely held atom.", "The carriers' medians are weighted by the heat that each mode carries, and that of the free path needn't be the product of the other two. These medians follow whichever modes still carry the heat, so more scattering can raise them.", "Branches are counted from the lowest at each wavevector.", "The phonons' mesh has 3,971 wavevectors, and a listed mode's share of the heat is that of all its equivalent wavevectors together. The modes nearest Γ also stand for the longer waves that the mesh misses, so their shares, and those of the lowest frequencies, depend on the mesh. The four-phonon rates are sampled at random, so the lifetime and share of a mode that is scattered mostly that way can be far off.", "Tunnelling between branches is in the conductivity, and is left out of the shares of the heat and of the medians. Tunnelling isn't calculated again for any figure in grains, with one isotope or without four-phonon scattering.", "The grains' walls are taken to scatter every phonon.", "Wavevectors q are in the reciprocal axes of the conventional cell.", "The values leave out spin–orbit coupling.", "The remaining notes are on the crystal's structure and ground state.", "With spin–orbit coupling a gap in r²SCAN+rVV10 is usually too narrow, so it needn't be nearer the real one than the gap without."], "caution": "Some of these results are doubtful; see the notes after them.", "structure": {"cell": {"a": 4.606, "c": 7.556}, "sites": [["Hg", "1a", 0, 0, 0], ["Cd", "1b", "1/3", "2/3", 0.4985], ["Te", "1a", 0, 0, 0.3747], ["Te", "1b", "1/3", "2/3", 0.8731]], "relaxed_in": "r²SCAN+rVV10", "starting_structure": "a calculated one from the Open Quantum Materials Database"}, "values": {"conductivity_W_per_m_K": 0.93, "conductivity_by_axis_W_per_m_K": {"a": 0.95, "b": 0.95, "c": 0.91}, "isotopically_pure_conductivity_W_per_m_K": 0.94, "conductivity_in_100_nm_grains_W_per_m_K": 0.7, "lattice_thermal_diffusivity_mm2_per_s": 0.8, "isochoric_heat_capacity_MJ_per_m3_K": 1.17, "heat_carriers": {"median_free_path_nm": 9.7, "median_speed_km_per_s": 1.2, "median_lifetime_ps": 8.6, "percent_of_heat_capacity_that_carries_half_the_heat": 2.0}, "frequency_below_which_heat_is_carried_cm-1": {"50%": 26, "90%": 74}, "percent_of_heat_by_frequency_cm-1": {"0 to 10": 22, "10 to 20": 20, "20 to 30": 17, "30 to 40": 14, "40 to 50": 5, "50 to 60": 5, "60 to 70": 5, "70 to 80": 5, "80 to 90": 3, "over 90": 3}, "percent_of_heat_by_branch": {"1": 18, "2": 24, "3": 15, "4": 11, "5": 27, "6": 3, "7 to 12": 2}, "modes_that_carry_the_most_heat": [{"branch": 1, "at": "q = (1/19, 0, 0)", "equivalent_wavevectors": 6, "frequency_cm-1": 5, "speed_km_per_s": 1.1, "lifetime_ps": 290, "percent_of_heat": 3.3}, {"branch": 2, "at": "q = (1/19, 0, 0)", "equivalent_wavevectors": 6, "frequency_cm-1": 6, "speed_km_per_s": 1.2, "lifetime_ps": 220, "percent_of_heat": 3.1}, {"branch": 2, "at": "q = (1/19, 0, 1/11)", "equivalent_wavevectors": 6, "frequency_cm-1": 9, "speed_km_per_s": 1.5, "lifetime_ps": 160, "percent_of_heat": 2.9}, {"branch": 2, "at": "q = (0, 1/19, 1/11)", "equivalent_wavevectors": 6, "frequency_cm-1": 9, "speed_km_per_s": 1.5, "lifetime_ps": 140, "percent_of_heat": 2.4}, {"branch": 3, "at": "q = (1/19, 0, 0)", "equivalent_wavevectors": 6, "frequency_cm-1": 13, "speed_km_per_s": 2.8, "lifetime_ps": 30, "percent_of_heat": 2.3}, {"branch": 1, "at": "q = (0, 0, 1/11)", "equivalent_wavevectors": 2, "frequency_cm-1": 5, "speed_km_per_s": 1.2, "lifetime_ps": 510, "percent_of_heat": 2.2}, {"branch": 2, "at": "q = (0, 0, 1/11)", "equivalent_wavevectors": 2, "frequency_cm-1": 5, "speed_km_per_s": 1.2, "lifetime_ps": 510, "percent_of_heat": 2.2}, {"branch": 1, "at": "q = (0, 1/19, 1/11)", "equivalent_wavevectors": 6, "frequency_cm-1": 7, "speed_km_per_s": 1.2, "lifetime_ps": 140, "percent_of_heat": 1.6}], "heat_capacity_weighted_anharmonic_linewidth_percent_of_frequency": 6.0, "that_linewidth_without_four_phonon_scattering_percent": 3.3, "cubic_forces_at_classical_thermal_displacements_percent_of_harmonic": 26, "four_phonon_percent_of_heat_carrying_phonons_scattering": 47, "tunnelling_percent_of_conductivity": 7}, "ground_state": {"method": "r²SCAN+rVV10", "program": "dft", "energy_above_hull_meV_per_atom": 9, "magnetic_order": "none"}, "notes_on_the_results": {"notes": ["The conductivity would be 152% higher without four-phonon scattering, and 1% lower in the relaxation-time approximation. The rise without four-phonon scattering is more than those collisions' share suggests, partly since it rests on modes with little other scattering, which are sampled coarsely.", "Our own correction for the longest sound waves, which phono3py's mesh samples poorly, gives 9% of the conductivity.", "At 300 K its phonons are strongly damped. Heat then also shifts their frequencies, which is left out, and can change the value by a third or more.", "A separate calculation of its harmonic spectrum, by frozen waves, found no imaginary mode at its own wavevectors.", "The remaining notes are on the crystal's structure and ground state.", "In r²SCAN+rVV10, a gap as narrow as this crystal's is often half the real one, or less."]}, "run_times": {"this_property": ["Drawing of randomly displaced supercells: 1 s on 4 vCPUs (Intel Xeon).", "r²SCAN+rVV10 single point, 154 runs: from 6 s (16 atoms, 3×3×3 k-mesh) to 61 s (32 atoms, 60 k-points) on 16 vCPUs (AMD EPYC), summing to 50 min.", "phono3py and FourPhonon, phonon Boltzmann transport with three-phonon scattering and randomly sampled four-phonon processes, after a fit of force constants to given forces (4 atoms, 3,971 three-phonon q-points): 3.8 min on 16 vCPUs (Intel Xeon).", "Together these used 14 vCPU-hours."]}}